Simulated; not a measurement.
{"formula": "MnRh", "space_group": "Cmmm", "property": "orbital make-up of the electronic states", "method": {"name": "r²SCAN, with Löwdin's projections of the states", "program": "our DFT code", "known_error": "In our tests on 61 crystals, our DFT code and VASP agreed within 0.05 eV on a centre and 1 point on a share nine times in ten, but another choice of orbitals often changes a share by 10 to 60% of itself, and typically moves a centre by 0.1 eV, or by 0.3 for an early metal's d and 0.7 for a metal's p."}, "notes": ["Our DFT code projects the states on free atoms' orbitals, made orthogonal by Löwdin's method, and our own script averages over energy, so counts and shares are approximate.", "A shell's centre is the mean energy of the middle 80% of its filled states, over all its element's atoms, and its marks are the means around their 10% and 90% points. Its count includes its share of the bonds, so a formally empty shell has one too.", "Energies are from the Fermi level, and states are counted down to −12 eV. A shell may have gaps between its marks, so its centre is a mean and needn't be a level. Weight in a distant band can pull a mark far out, and the centre too.", "Densities of states are of both spins, and are converged to about 5%, except beside narrow peaks and in dips. Those at the Fermi level are averaged over about 0.1 eV, so beside a steep edge they take in its tail.", "The rest of the states lies in shells that aren't named, such as most elements' outer s, or in no orbital, as between the atoms. Most metals' empty p shells aren't projected on, so their neighbours' counts and shares take in part of that weight.", "The remaining notes are on the crystal's structure and ground state.", "r²SCAN can give a metal moments that are too large, or that the real one lacks, and can choose the wrong order.", "r²SCAN's large moments on Mn made several metals' volumes over 5% too large in our tests."], "values": {"filled_shells": {"Mn 3d": {"electrons_per_atom": 5.5, "centre_eV": -2.97, "lower_mark_eV": -4.7, "upper_mark_eV": -1.0}, "Rh 4d": {"electrons_per_atom": 8.4, "centre_eV": -2.66, "lower_mark_eV": -4.8, "upper_mark_eV": -0.7}}, "states_at_the_fermi_level_per_eV_per_atom": 0.69, "mean_states_per_eV_per_atom_in_ranges_from_the_fermi_level": {"−1.5 to 0 eV": 1.18, "−0.3 to 0 eV": 0.82, "0 to 0.3 eV": 0.52, "0 to 1.5 eV": 0.58}, "shares_at_the_fermi_level_percent": {"Rh 4d": 58, "Mn 3d": 28, "the rest": 14}, "states_at_the_fermi_level_per_eV_per_atom_of_its_element": {"Mn 3d": 0.39, "Rh 4d": 0.81}}, "structure": {"cell": {"a": 3.658, "b": 11.949, "c": 3.783}, "sites": [["Mn", "2a", 0, 0, 0], ["Mn", "4j", 0, 0.1626, 0.5], ["Rh", "2c", 0.5, 0, 0.5], ["Rh", "4i", 0, 0.3349, 0]], "relaxed_in": "r²SCAN", "starting_structure": "a calculated one from the Alexandria database"}, "ground_state": {"method": "r²SCAN", "program": "our DFT code", "energy_above_hull_meV_per_atom": 39, "magnetic_order": "ferrimagnetic"}, "notes_on_the_results": {"notes": ["Within 1.5 eV of the Fermi level the density of states, per eV and atom and averaged over about 0.1 eV, is highest (1.50) at −1.20 eV. Within 1.5 eV of the Fermi level it is lowest (0.41) at +0.85 eV.", "The remaining notes are on the crystal's structure and ground state.", "The crystal lies 39 meV per atom above another structure of this formula, a measured one (COD 1522186) in space group Pm-3m."]}, "run_times": {"this_property": ["Our DFT code, r²SCAN single point with density of states (6 atoms, 900 k-points, 6,137-point k-mesh for the density of states, spin-polarised): 71 s on 16 vCPUs (Intel Xeon)."]}}